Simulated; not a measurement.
{"formula": "Ca2Pd5Bi", "space_group": "I4mm", "property": "electric field gradients and quadrupole couplings", "method": {"name": "r²SCAN", "program": "our DFT code", "known_error": "In our tests on 74 crystals, 83 quadrupole couplings of various elements lay typically 10% from the measured ones, and within 25% four times in five, though small ones can be far off."}, "notes": ["The gradients are for atoms at rest. Vzz is the tensor's principal value of largest size. A coupling is the size of eQVzz/h, for the isotope's tabulated quadrupole moment Q (Stone, IAEA, INDC(NDS)-0833, 2021, and for Bi arXiv:2503.19488). A site's number counts its element's sites in the structure's order. The gradients are calculated with harder PAW data than usual, which can change the gradients at elements other than Bi by about a tenth.", "Spin–orbit coupling is left out, which can move the gradients at and beside Bi. In our tests it moved some heavy elements' by next to nothing, and Bi's in Bi₂Se₃ by over half."], "caution": "Some of these results are doubtful; see the notes after them.", "structure": {"cell": {"a": 6.369, "c": 7.468}, "sites": [["Ca", "4b", 0, 0.5, 0], ["Pd", "2a", 0, 0, 0.0189], ["Pd", "8c", 0.2209, 0.2209, 0.7435], ["Bi", "2a", 0, 0, 0.4115]], "relaxed_in": "r²SCAN", "starting_structure": "a calculated one from the Alexandria database"}, "values": {"sites": {"Ca": {"Vzz_1e21_V_per_m2": -1.12, "asymmetry": 0.34, "isotope": "43Ca", "quadrupole_coupling_size_MHz": 1.11, "highest_NQR_line_MHz": 0.234}, "Pd1": {"Vzz_1e21_V_per_m2": -1.13, "asymmetry": 0.0, "isotope": "105Pd", "quadrupole_coupling_size_MHz": 18.0, "highest_NQR_line_MHz": 5.41}, "Pd2": {"Vzz_1e21_V_per_m2": -8.5, "asymmetry": 0.45, "isotope": "105Pd", "quadrupole_coupling_size_MHz": 136, "highest_NQR_line_MHz": 39.2}, "Bi": {"Vzz_1e21_V_per_m2": 29.5, "asymmetry": 0.0, "Vzz_axis": "along c (towards a neighbouring Pd)", "isotope": "209Bi", "quadrupole_coupling_size_MHz": 301, "highest_NQR_line_MHz": 50.2}}}, "ground_state": {"method": "r²SCAN", "program": "our DFT code", "energy_above_hull_meV_per_atom": 64, "magnetic_order": "none"}, "notes_on_the_results": {"notes": ["By Löwdin's projections, Bi's p orbital along the axis of Vzz holds 1.06 electrons, and the two across it 1.15 each on average. These counts move charge from anions to cations, so they compare only between sites with like neighbours, and to about 0.03 electron. In our tests an imbalance of under 0.2 electron followed the gradient poorly.", "The gradient at Pd1 and Pd2 is what is left of large parts that cancel. In our repeats of gradients over 0.3 × 10²¹ V/m² that passed our other checks, our DFT code's and VASP's sizes differed by over a quarter at 3 of 36 sites of Pd and 12 of 55 of Pt.", "At Ca, Pd1 and Pd2, a coarser mesh of k-points may change the gradient by up to a quarter, or by 0.04 × 10²¹ V/m² where it is small."]}, "run_times": {"this_property": ["Our DFT code, r²SCAN single point with electric field gradients (8 atoms, 14×14×14 k-mesh, 800 eV cutoff): 62 s on 16 vCPUs (AMD EPYC).", "Our DFT code, r²SCAN single point with electric field gradients (8 atoms, 11×11×11 k-mesh, 800 eV cutoff): 2.5 min on 4 vCPUs (Intel Xeon).", "Our DFT code, r²SCAN single point (8 atoms, 576 k-points): 18 s on 4 vCPUs (AMD EPYC).", "Together these used 28 vCPU-minutes."]}}